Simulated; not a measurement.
{"formula": "Rb3MgPa3S8", "space_group": "R-3m", "property": "electric field gradients and quadrupole couplings", "method": {"name": "r²SCAN+rVV10", "program": "dft", "known_error": "In our tests on 74 crystals, none a known magnet or with a U, 83 quadrupole couplings lay typically 10% from the measured ones, but small ones can be far off, and in four salts with nearly degenerate d orbitals Fe's Mössbauer splittings were mostly 1.6 to 3 times too large."}, "notes": ["The gradients are for atoms at rest. Vzz is the tensor's principal value of largest size. A coupling is the size of eQVzz/h, for the isotope's tabulated quadrupole moment Q (Stone, IAEA, INDC(NDS)-0833, 2021). A site's number counts its element's sites in the structure's order.", "Spin–orbit coupling is left out, which can move the gradients at and beside Pa. In our tests it moved some heavy elements' by next to nothing, and Bi's in Bi₂Se₃ by over half.", "The gradients are those of the magnetic state, whose order, uneven filling of the orbitals or slight distortion can give a site a gradient or an asymmetry that the structure's symmetry forbids. Where it makes a site's atoms differ, the largest is given. An NQR line leaves out the hyperfine field of that order, which would split it.", "The remaining notes are on the crystal's structure and ground state.", "Few compounds of Pa have been made, so a missing competing phase is likelier than usual.", "A partly filled 5f shell has several states in r²SCAN, and a calculation can end in one that is up to 0.1 eV per atom above the lowest, with another gap and another ranking of the magnetic orders.", "r²SCAN puts the filled 5f levels of protactinium too high and the empty ones too low, which can close a gap, and then makes its magnetic order unreliable.", "r²SCAN+rVV10 can give a metal moments that are too large, or that the real one lacks, and can choose the wrong order."], "caution": "Some of these results are doubtful; see the notes after them.", "values": {"sites": {"Rb": {"Vzz_1e21_V_per_m2": -6.4, "asymmetry": 0.51, "isotope": "87Rb", "quadrupole_coupling_size_MHz": 20.7, "highest_NQR_line_MHz": 10.8}, "Mg": {"Vzz_1e21_V_per_m2": 0.13, "asymmetry": 0.0, "Vzz_axis": "along c", "isotope": "25Mg", "quadrupole_coupling_size_MHz": 0.636, "highest_NQR_line_MHz": 0.191}, "Pa": {"Vzz_1e21_V_per_m2": null}, "S1": {"Vzz_1e21_V_per_m2": 0.66, "asymmetry": 0.0, "isotope": "33S", "quadrupole_coupling_size_MHz": 1.11, "highest_NQR_line_MHz": 0.556}, "S2": {"Vzz_1e21_V_per_m2": 1.83, "asymmetry": 0.14, "isotope": "33S", "quadrupole_coupling_size_MHz": 3.08, "highest_NQR_line_MHz": 1.54}}}, "structure": {"cell": {"a": 7.986, "c": 23.318}, "sites": [["Rb", "9d", 0.5, 0, 0.5], ["Mg", "3a", 0, 0, 0], ["Pa", "9e", 0.5, 0, 0], ["S", "6c", 0, 0, 0.2676], ["S", "18h", 0.1636, 0.8364, 0.0628]], "relaxed_in": "r²SCAN+rVV10", "starting_structure": "a calculated one from the Alexandria database"}, "ground_state": {"method": "r²SCAN+rVV10", "program": "dft", "energy_above_hull_meV_per_atom": 68, "magnetic_order": "ferromagnetic", "kind_of_order_is_decided_in_this_method": false}, "notes_on_the_results": {"notes": ["In 10²¹ V/m², Vzz comes out as +20.1 (asymmetry 0.00) at Pa. That isn't given as a value, since the f shell may be partly filled, and this calculation can't be relied on for which of its orbitals are filled.", "At Rb, S1 and S2, a coarser mesh of k-points may change the gradient by up to a quarter, or by 0.04 × 10²¹ V/m² where it is small.", "The remaining notes are on the crystal's structure and ground state.", "The ground state's moments on protactinium are the spins alone, without the orbital moments that spin–orbit coupling brings. The real moments on protactinium, and their order, may be quite different, or they may vanish.", "The magnetic order is undecided, since the lowest states are too close to rank with confidence.", "Spin–orbit coupling takes the ground state's density of states at the Fermi level from 0.50 to 0.63 per eV per atom."]}, "run_times": {"this_property": ["r²SCAN+rVV10 single point with electric field gradients, 2 runs (15 atoms, spin-polarised): 61 s (245 k-points) and 1.9 min (448 k-points) on 16 vCPUs (Intel Xeon)."]}}